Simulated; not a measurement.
{"formula": "Hg2TcF6", "space_group": "P-1", "property": "Bader charges", "method": {"name": "r²SCAN, with Bader's analysis of the density", "program": "our DFT code", "known_error": "In our tests on over 100 crystals, our DFT code's and VASP's mean charges of an element differed by 0.01 e in the median, and by about 0.3 e at most, in perchlorates, where our DFT code's match a calculation with all the electrons."}, "notes": ["A Bader charge is not an oxidation state: in a salt it's usually smaller, and in an alloy it also counts how the atoms share the space.", "Our own script averages the atoms' charges, and gives any maximum of the density on a bond between two like atoms of a non-metal or metalloid to those atoms.", "The values leave out spin–orbit coupling.", "The remaining notes are on the crystal's structure and ground state.", "r²SCAN can choose the wrong magnetic order, or give one to a crystal that really has none."], "caution": "The crystal's structure or ground state is in some doubt; see the notes after the results.", "values": {"mean_charges_e": {"Hg": 0.81, "Tc": 2.42, "F": -0.67}, "mean_basin_volumes_Å3": {"Hg": 24.3, "Tc": 10.4, "F": 14.4}}, "structure": {"cell": {"a": 4.99, "b": 5.192, "c": 5.89, "alpha": 101.87, "beta": 100.11, "gamma": 95.6}, "sites": [["Hg", "2i", 0.422, 0.383, 0.6503], ["Tc", "1a", 0, 0, 0], ["F", "2i", 0.0738, 0.668, 0.8231], ["F", "2i", 0.2038, 0.9402, 0.2921], ["F", "2i", 0.3295, 0.1945, 0.9391]], "relaxed_in": "r²SCAN", "starting_structure": "a calculated one from the Alexandria database"}, "ground_state": {"method": "r²SCAN", "program": "our DFT code", "energy_above_hull_meV_per_atom": 0, "magnetic_order": "antiferromagnetic", "kind_of_order_is_decided_in_this_method": false}, "notes_on_the_results": {"notes": ["The remaining notes are on the crystal's structure and ground state.", "The crystal's relaxation began in space group C2/m with 9 atoms in the primitive cell, and didn't keep that symmetry.", "The pattern of the opposed spins is in doubt, since the order that was lowest in rougher runs seems to lack a change of structure by which the ground state gained.", "Without a U, the gap in r²SCAN of a compound with moments on an open d shell can be several times too narrow."]}, "run_times": {"this_property": ["Our DFT code, r²SCAN single point with Bader charges (36 atoms, 288 k-points, spin-polarised): 17 min on 16 vCPUs (Intel Xeon)."]}}